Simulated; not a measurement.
{"formula": "CsSnSeS2", "space_group": "P-1", "property": "spin–orbit splittings at the band edges", "method": {"name": "r²SCAN with spin–orbit coupling", "program": "our DFT code", "known_error": "In our tests on 11 semiconductors with no atom heavier than tellurium, r²SCAN's split-off energies were typically 5% under the measured ones (in Carrier and Wei, arXiv:cond-mat/0403409), while its gaps are usually too narrow, and its spin splittings have had only one test against measurement (Sakano et al., arXiv:1205.3005)."}, "notes": ["The bands, and so the gap, were made self-consistent with spin–orbit coupling, with no atom moved.", "The crystal has an inversion, which with time reversal keeps every level twofold, so no band's spins are split.", "Coordinates of k are in the reciprocal axes of the conventional cell.", "The remaining notes are on the crystal's structure and ground state.", "The gap in r²SCAN+rVV10 is typically 20 to 30% too narrow, by our tests."], "values": {"r²SCAN_gap_without_the_coupling_eV": 1.79, "r²SCAN_gap_with_the_coupling_eV": 1.79, "valence_top_at": "zone-boundary point k = (0.5, 0, −0.5)", "conduction_bottom_at": "zone-boundary point k = (0, 0, 0.5)", "valence_spin_splitting_meV": 0, "valence_spin_splitting_coefficient_α_eV_Å": 0, "conduction_spin_splitting_meV": 0, "conduction_spin_splitting_coefficient_α_eV_Å": 0}, "structure": {"cell": {"a": 6.856, "b": 7.946, "c": 6.918, "alpha": 93.35, "beta": 109.93, "gamma": 115.31}, "sites": [["Cs", "2i", 0.233, 0.3725, 0.1738], ["Sn", "2i", 0.2276, 0.9325, 0.5187], ["Se", "2i", 0.19, 0.6153, 0.6283], ["S", "2i", 0.222, 0.2057, 0.6869], ["S", "2i", 0.3344, 0.9481, 0.2191]], "relaxed_in": "r²SCAN+rVV10", "starting_structure": "a calculated one, made by putting other elements into a structure from the Materials Project or the Crystallography Open Database and relaxing it with the learned potential PET-OMat"}, "ground_state": {"method": "r²SCAN+rVV10", "program": "our DFT code", "energy_above_hull_meV_per_atom": 0, "magnetic_order": "none"}, "repeats": [{"of": "a study of the band edges with spin–orbit coupling", "report": ["VASP calculated the crystal again in r²SCAN with spin–orbit coupling, self-consistently and with no atom moved. VASP's levels were taken at the k-points of our DFT code's edges. The bands without the coupling are our DFT code's.", "Band gap with the coupling: 1.78 eV, indirect, from the zone-boundary point k = (0.5, 0, −0.5) to the zone-boundary point k = (0, 0, 0.5). Here k is in the reciprocal axes of the conventional cell.", "Without the coupling, neither edge is a threefold level that lies clear of the other bands, so no split-off energy is given.", "The crystal has an inversion, which with time reversal keeps every level twofold, so no band's spins are split."]}], "notes_on_the_results": {"notes": ["Without the coupling, neither edge is a threefold level that lies clear of the other bands, so no split-off energy is given."]}, "run_times": {"this_property": ["Our DFT code, r²SCAN single point (10 atoms, 36 k-points): 18 s on 4 vCPUs (Intel Xeon).", "Our DFT code, r²SCAN single point (10 atoms, 144 k-points): 7 s on 16 vCPUs (AMD EPYC).", "Our DFT code, r²SCAN single point with band energies, 2 runs (10 atoms, 36 k-points): 9 s (bands at 126 k-points) and 9 s (bands at 61 k-points) on 16 vCPUs (Intel Xeon).", "Our DFT code, r²SCAN single point with band energies (10 atoms, 36 k-points, bands at 15 k-points): 18 s on 4 vCPUs (Intel Xeon).", "Our DFT code, r²SCAN+SOC single point with band energies (10 atoms, 36 k-points, with a search for the band edges over many further k-points): 20 s on 16 vCPUs (Intel Xeon).", "Together these used 14 vCPU-minutes."]}}